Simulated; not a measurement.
{"formula": "NH4V(NH3)O(PO4)", "space_group": "P2_1", "property": "surface energy and band edges", "of": {"face": "(0 0 1)", "terminations": ["H, with H at 0.09 Å, N at 0.64 Å and H at 1.20 Å beneath it as cut", "H, with H at 0.09 Å, N at 0.64 Å and H at 1.20 Å beneath it as cut"]}, "method": {"name": "r²SCAN+U+rVV10 (U = 1 eV on V) on a slab, with HSE06 for the band edges that are marked so", "program": "dft", "known_error": "Magnets with a gap are untested, and on ten faces of other crystals ionisation energies were on average 0.8 eV too low in r²SCAN and 0.4 eV off in HSE06, and up to 1.7 and 1.1 too low. No slab in those tests had a U."}, "notes": ["The slab was started in the crystal's magnetic order, and no other was tried at the face.", "Layers, chains or molecules can stay where the learned potential left them, with forces under the limit, so the outer atoms' moves are unsure.", "The moments are sizes, for each element's outermost atoms, however deep those lie. Each is within a sphere whose radius is about 0.4 of its atom's shortest bond, so a change in that bond at the face changes the value by that alone.", "The cut isn't flat, but goes round some atoms.", "The cut breaks only hydrogen bonds, 12.2 H···O (1.75 to 1.85 Å) per nm², for the two new faces together.", "The slab's two sides end in the same planes, but their atoms may lie differently, so its energy and stress are their means, and any pair of numbers has one for each.", "In the slab's middle, the orbitals that have a U started from the crystal's own filling. Near its faces they went on from a thinner slab's, which had started from that too. The free atoms were slightly shaken. The outer ions' other fillings weren't searched, and one may lie lower.", "The slab is bare and stoichiometric. A learned potential (PET-OMat) chose its cut and starting positions, from which r²SCAN+U+rVV10 relaxed it, with its middle held. A reconstruction may have been missed.", "The remaining notes are on the crystal's structure and ground state.", "r²SCAN+U+rVV10 can choose the wrong magnetic order, or give one to a crystal that really has none.", "A U can give moments to a compound with one d electron that really has none, as it does the metal SrVO₃, and VO₂, whose ions really pair."], "caution": "Some of these results are doubtful; see the notes after them.", "values": {"mean_surface_energy_J_per_m2": 0.38, "ionisation_energy_eV": [3.82, 3.83], "electron_affinity_eV": [1.28, 1.29], "ionisation_energy_hse06_eV": [4.85, 4.85], "electron_affinity_hse06_eV": [0.62, 0.63], "mean_tensile_surface_stress_averaged_over_directions_N_per_m": -0.3, "outer_atoms_move_out_from_slab_middle_A": [{"H": -1.36}, {"H": 0.06}], "moment_within_spheres_of_topmost_atoms_μB": [{"V": 0.71}, {"V": 0.71}], "their_moment_within_spheres_in_the_crystal_μB": [{"V": 0.71}, {"V": 0.71}]}, "structure": {"cell": {"a": 6.727, "b": 4.869, "c": 8.317, "beta": 90.19}, "sites": [["V", "2a", 0.1472, 0, 0.3364], ["P", "2a", 0.1293, 0.0453, 0.7242], ["O", "2a", 0.0323, 0.7182, 0.1894], ["O", "2a", 0.0782, 0.7394, 0.7258], ["O", "2a", 0.1214, 0.1679, 0.5499], ["O", "2a", 0.3282, 0.1426, 0.245], ["O", "2a", 0.3334, 0.0849, 0.7991], ["N", "2a", 0.3333, 0.5652, 0.9837], ["N", "2a", 0.3351, 0.6898, 0.4396], ["H", "2a", 0.2052, 0.5927, 0.0502], ["H", "2a", 0.2608, 0.5191, 0.4774], ["H", "2a", 0.3479, 0.7272, 0.9057], ["H", "2a", 0.3243, 0.3865, 0.9163], ["H", "2a", 0.437, 0.6328, 0.3546], ["H", "2a", 0.4134, 0.7566, 0.5371], ["H", "2a", 0.4522, 0.5568, 0.0611]], "relaxed_in": "r²SCAN+U+rVV10 (U = 1 eV on V)", "starting_structure": "a measured one from the Crystallography Open Database", "slab": {"atoms": 96, "thickness_A": 25.0, "surface_cell": {"a": 4.87, "b": 6.73, "gamma": 90.0}}}, "ground_state": {"method": "r²SCAN+U+rVV10", "program": "dft", "energy_above_hull_meV_per_atom": 0, "magnetic_order": "ferromagnetic", "kind_of_order_is_decided_in_this_method": false}, "notes_on_the_results": {"notes": ["Relaxing moves H atoms by up to 1.4 Å, so the values are of a face that has rearranged, and may no longer end as it was cut.", "In HSE06 the crystal and the slab may have their open shells in different states, so its band edges are less sure.", "The remaining notes are on the crystal's structure and ground state.", "The magnetic order is undecided, since the lowest states are too close to rank with confidence."]}, "run_times": {"this_property": ["The learned potential PET-OMat, first guess at the structure, which DFT may not use (32 atoms): 12 s on 4 vCPUs (AMD EPYC).", "The learned potential PET-OMat, screening and relaxations of candidate slabs, 4 runs: from 3.2 min (at most 96 atoms, 1 face) to 12 min (at most 96 atoms, 11 faces) on 16 vCPUs (AMD EPYC), summing to 25 min.", "r²SCAN+U+rVV10 relaxation in a fixed cell, 9 runs (spin-polarised): from 38 s (32 atoms, 45 k-points, 7 steps) to 2.9 min (96 atoms, 12 k-points, cell with vacuum, 8 steps) on 16 vCPUs, summing to 15 min.", "r²SCAN+U+rVV10 single point, 12 runs (spin-polarised): from 11 s (32 atoms, 60 k-points) to 1.9 min (96 atoms, 10 k-points, cell with vacuum) on 16 vCPUs, summing to 12 min.", "r²SCAN+U+rVV10 single point with band energies, 4 runs (spin-polarised): from 16 s (32 atoms, 45 k-points, bands at 1 k-point) to 3.8 min (96 atoms, 15 k-points, bands at 29 k-points, cell with vacuum) on 16 vCPUs (Intel Xeon), summing to 10 min.", "HSE06 single point with band energies (32 atoms, 45 k-points, bands at 3 k-points, spin-polarised): 96 s on 16 vCPUs (Intel Xeon).", "HSE06 single point, 3 runs (64 atoms, 6 k-points, spin-polarised, cell with vacuum): 14 to 50 min each on 16 vCPUs (Intel Xeon), summing to 91 min.", "Together these used 41 vCPU-hours.", "These runs were for 3 cuts of its faces together."]}}